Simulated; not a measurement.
{"material": "amorphous P₀.₈Dy₀.₂O₁.₆₇N₀.₄₂ on GaN", "family": "amorphous insulators on GaN and silicon carbide", "design": {"channel": "GaN", "host": "P", "guest": "Dy", "share": 0.2, "nitrogen": 0.2}, "what": "one periodic stack of amorphous P₀.₈Dy₀.₂O₁.₆₇N₀.₄₂ and GaN(0001), with two interfaces", "formula": "Dy8Ga120H18N138O74P32", "method": "Quenched from the melt with the learned potential PET-MAD, and partly relaxed in r²SCAN (our DFT code) with the channel's inner planes held. The barriers use this stack's line-up, HSE06 edges for the channel, and dielectric-dependent PBE0 edges for the vibrating glass. The channel is two mirrored halves, whose backs are capped with hydrogen and face each other across a gap.", "check_against_measurements": {"summary": "Barriers for holes were compared with 18 photoemission values from three groups, mostly of simple oxides on GaN. A change of insulator within one group's values was 0.63 eV off, against 1.03 eV for predicting no change, but among the metal oxides alone it was hardly better than predicting no change. Barriers for electrons failed the same check (1.6 eV off, no better than no change), and oxynitrides, the interface's own dipole and the other properties are unchecked.", "properties": {"barrier for holes": {"bar": "missed, with an error in a change of 0.63 eV, where 0.5 was allowed and predicting no change gives 1.03", "least_change_taken_as_resolved": "0.65 eV"}}, "failed": {"barrier for electrons": "an error in a change of 1.63 eV, against a bar of 0.50 and 1.60 for predicting no change"}}, "known_limit": "Against 12 measured cases on GaN and SiC, ten of this method's conduction edges were within about 0.8 eV, as often high as low. MgO's was about 3 eV too low, and that of an oxide of Al and Ti 1.5 eV too high. So a change in the barrier for electrons between insulators was no better than predicting none. Where our DFT code holds a lanthanide's 4f shell in the core, it uses pslibrary's PAW files with an added f projector. That projector was set by agreement with VASP, so a repeat in VASP isn't wholly independent.", "caveats": ["The learned potential treated Dy as Y. DFT has Dy with its 4f shell in the core, so the edges leave out any 4f levels.", "By our own rule, a cell is partly crystallised if its cations' strongest Bragg peak is over half a perfect crystal's. Glassy ones have 0.15 to 0.4 of it, and some lie between.", "The hybrid's gaps of these glasses can miss those of real films by about 2 eV either way. Silica's is 9.9 eV against a measured 8.9 (Afanas'ev and Stesmans, 2000), and MgO's barriers on GaN are 2.3 eV for holes and 0.1 for electrons, against a measured 1.2 and 2.8 (Supardan and colleagues, 2019)."], "quench_ps": 13.8, "partly_crystallised": false, "strongest_bragg_peak_of_the_cations": 0.177, "barriers_ev": {"electrons": 4.216, "holes": 0.704}, "r2scan_gap_at_one_k_point_ev": 0.209, "largest_force_left_ev_angstrom": 0.159, "structure_from_learned_potential": {"lattice_angstrom": [[9.567, 5.524, 0.0], [-9.567, 5.524, 0.0], [0.0, 0.0, 51.644]], "sites_fractional": [["Ga", 0.0053, 0.5026, 0.5471], ["Ga", 0.1666, 0.8311, 0.5414], ["Ga", 0.9995, 0.997, 0.5439], ["Ga", 0.1704, 0.3315, 0.5428], ["Ga", 0.3359, 0.6722, 0.5432], ["Ga", 0.3409, 0.1652, 0.5432], ["Ga", 0.5069, 0.5037, 0.5428], ["Ga", 0.6723, 0.8341, 0.5394], ["Ga", 0.5071, 0.9972, 0.5395], ["Ga", 0.6728, 0.3422, 0.541], ["Ga", 0.8395, 0.6683, 0.5412], ["Ga", 0.8337, 0.1706, 0.5448], ["N", 0.1663, 0.6628, 0.5311], ["N", 0.3377, 0.9977, 0.5309], ["N", 0.1702, 0.1619, 0.5321], ["N", 0.3372, 0.5028, 0.5319], ["N", 0.5036, 0.8285, 0.5286], ["N", 0.5007, 0.3342, 0.5305], ["N", 0.671, 0.6661, 0.5288], ["N", 0.8385, 0.0077, 0.5312], ["N", 0.6715, 0.174, 0.5303], ["N", 0.8456, 0.5045, 0.5303], ["N", 0.004, 0.8364, 0.53], ["N", 0.0023, 0.3354, 0.533], ["Ga", 0.1657, 0.6647, 0.4931], ["Ga", 0.3335, 0.9998, 0.4926], ["Ga", 0.1669, 0.1655, 0.4934], ["Ga", 0.3343, 0.5008, 0.4933], ["Ga", 0.4998, 0.8316, 0.4916], ["Ga", 0.4999, 0.3336, 0.4926], ["Ga", 0.6668, 0.6658, 0.4919], ["Ga", 0.8348, 0.0022, 0.4929], ["Ga", 0.6684, 0.1684, 0.4925], ["Ga", 0.8364, 0.5012, 0.4928], ["Ga", 0.0001, 0.8338, 0.4924], ["Ga", 0.9997, 0.3344, 0.4939], ["N", 0.0, 0.5, 0.4806], ["N", 0.1667, 0.8333, 0.4806], ["N", 0.0, 0.0, 0.4806], ["N", 0.1667, 0.3333, 0.4806], ["N", 0.3333, 0.6667, 0.4806], ["N", 0.3333, 0.1667, 0.4806], ["N", 0.5, 0.5, 0.4806], ["N", 0.6667, 0.8333, 0.4806], ["N", 0.5, 0.0, 0.4806], ["N", 0.6667, 0.3333, 0.4806], ["N", 0.8333, 0.6667, 0.4806], ["N", 0.8333, 0.1667, 0.4806], ["Ga", 0.0, 0.5, 0.4427], ["Ga", 0.1667, 0.8333, 0.4427], ["Ga", 0.0, 0.0, 0.4427], ["Ga", 0.1667, 0.3333, 0.4427], ["Ga", 0.3333, 0.6667, 0.4427], ["Ga", 0.3333, 0.1667, 0.4427], ["Ga", 0.5, 0.5, 0.4427], ["Ga", 0.6667, 0.8333, 0.4427], ["Ga", 0.5, 0.0, 0.4427], ["Ga", 0.6667, 0.3333, 0.4427], ["Ga", 0.8333, 0.6667, 0.4427], ["Ga", 0.8333, 0.1667, 0.4427], ["N", 0.1667, 0.6667, 0.4303], ["N", 0.3333, 1.0, 0.4303], ["N", 0.1667, 0.1667, 0.4303], ["N", 0.3333, 0.5, 0.4303], ["N", 0.5, 0.8333, 0.4303], ["N", 0.5, 0.3333, 0.4303], ["N", 0.6667, 0.6667, 0.4303], ["N", 0.8333, 1.0, 0.4303], ["N", 0.6667, 0.1667, 0.4303], ["N", 0.8333, 0.5, 0.4303], ["N", 0.0, 0.8333, 0.4303], ["N", 1.0, 0.3333, 0.4303], ["Ga", 0.1667, 0.6667, 0.3924], ["Ga", 0.3333, 1.0, 0.3924], ["Ga", 0.1667, 0.1667, 0.3924], ["Ga", 0.3333, 0.5, 0.3924], ["Ga", 0.5, 0.8333, 0.3924], ["Ga", 0.5, 0.3333, 0.3924], ["Ga", 0.6667, 0.6667, 0.3924], ["Ga", 0.8333, 1.0, 0.3924], ["Ga", 0.6667, 0.1667, 0.3924], ["Ga", 0.8333, 0.5, 0.3924], ["Ga", 0.0, 0.8333, 0.3924], ["Ga", 1.0, 0.3333, 0.3924], ["N", 0.0, 0.5, 0.38], ["N", 0.1667, 0.8333, 0.38], ["N", 0.0, 0.0, 0.38], ["N", 0.1667, 0.3333, 0.38], ["N", 0.3333, 0.6667, 0.38], ["N", 0.3333, 0.1667, 0.38], ["N", 0.5, 0.5, 0.38], ["N", 0.6667, 0.8333, 0.38], ["N", 0.5, 0.0, 0.38], ["N", 0.6667, 0.3333, 0.38], ["N", 0.8333, 0.6667, 0.38], ["N", 0.8333, 0.1667, 0.38], ["Ga", 0.0, 0.5, 0.3421], ["Ga", 0.1667, 0.8333, 0.3421], ["Ga", 0.0, 0.0, 0.3421], ["Ga", 0.1667, 0.3333, 0.3421], ["Ga", 0.3333, 0.6667, 0.3421], ["Ga", 0.3333, 0.1667, 0.3421], ["Ga", 0.5, 0.5, 0.3421], ["Ga", 0.6667, 0.8333, 0.3421], ["Ga", 0.5, 0.0, 0.3421], ["Ga", 0.6667, 0.3333, 0.3421], ["Ga", 0.8333, 0.6667, 0.3421], ["Ga", 0.8333, 0.1667, 0.3421], ["N", 0.1667, 0.6667, 0.3297], ["N", 0.3333, 1.0, 0.3297], ["N", 0.1667, 0.1667, 0.3297], ["N", 0.3333, 0.5, 0.3297], ["N", 0.5, 0.8333, 0.3297], ["N", 0.5, 0.3333, 0.3297], ["N", 0.6667, 0.6667, 0.3297], ["N", 0.8333, 1.0, 0.3297], ["N", 0.6667, 0.1667, 0.3297], ["N", 0.8333, 0.5, 0.3297], ["N", 0.0, 0.8333, 0.3297], ["N", 1.0, 0.3333, 0.3297], ["H", 0.3333, 1.0, 0.31], ["H", 0.1667, 0.1667, 0.31], ["H", 0.3333, 0.5, 0.31], ["H", 0.5, 0.8333, 0.31], ["H", 0.6667, 0.6667, 0.31], ["H", 0.6667, 0.1667, 0.31], ["H", 0.8333, 0.5, 0.31], ["H", 0.0, 0.8333, 0.31], ["H", 1.0, 0.3333, 0.31], ["Ga", 0.9975, 0.5002, 0.0013], ["Ga", 0.1691, 0.8337, 0.0057], ["Ga", 0.9983, 0.0014, 0.0012], ["Ga", 0.1658, 0.3318, 0.0004], ["Ga", 0.3355, 0.6711, 0.9978], ["Ga", 0.336, 0.1676, 0.9982], ["Ga", 0.4915, 0.4949, 0.997], ["Ga", 0.6634, 0.8293, 0.0015], ["Ga", 0.509, 0.0015, 0.9983], ["Ga", 0.6686, 0.3392, 0.0018], ["Ga", 0.8276, 0.6639, 0.0005], ["Ga", 0.8333, 0.1671, 0.0009], ["N", 0.1667, 0.6658, 0.0121], ["N", 0.3388, 0.9996, 0.0111], ["N", 0.1685, 0.1647, 0.0122], ["N", 0.3291, 0.4997, 0.012], ["N", 0.5005, 0.8378, 0.0132], ["N", 0.4993, 0.3352, 0.012], ["N", 0.6619, 0.6584, 0.0129], ["N", 0.8319, 0.9989, 0.0133], ["N", 0.6681, 0.1706, 0.0123], ["N", 0.8345, 0.5035, 0.014], ["N", 0.999, 0.833, 0.0112], ["N", 0.9997, 0.3346, 0.0125], ["Ga", 0.1678, 0.665, 0.0507], ["Ga", 0.3367, 0.0023, 0.0503], ["Ga", 0.1678, 0.167, 0.0501], ["Ga", 0.3337, 0.5004, 0.0496], ["Ga", 0.4998, 0.834, 0.0503], ["Ga", 0.4998, 0.335, 0.0498], ["Ga", 0.6649, 0.6644, 0.0502], ["Ga", 0.8324, 0.9995, 0.0507], ["Ga", 0.6668, 0.1668, 0.0503], ["Ga", 0.8333, 0.5005, 0.0511], ["Ga", 0.9982, 0.8331, 0.0508], ["Ga", 0.0003, 0.3332, 0.0505], ["N", 0.0, 0.5, 0.0627], ["N", 0.1667, 0.8333, 0.0627], ["N", 0.0, 0.0, 0.0627], ["N", 0.1667, 0.3333, 0.0627], ["N", 0.3333, 0.6667, 0.0627], ["N", 0.3333, 0.1667, 0.0627], ["N", 0.5, 0.5, 0.0627], ["N", 0.6667, 0.8333, 0.0627], ["N", 0.5, 0.0, 0.0627], ["N", 0.6667, 0.3333, 0.0627], ["N", 0.8333, 0.6667, 0.0627], ["N", 0.8333, 0.1667, 0.0627], ["Ga", 0.0, 0.5, 0.1006], ["Ga", 0.1667, 0.8333, 0.1006], ["Ga", 0.0, 0.0, 0.1006], ["Ga", 0.1667, 0.3333, 0.1006], ["Ga", 0.3333, 0.6667, 0.1006], ["Ga", 0.3333, 0.1667, 0.1006], ["Ga", 0.5, 0.5, 0.1006], ["Ga", 0.6667, 0.8333, 0.1006], ["Ga", 0.5, 0.0, 0.1006], ["Ga", 0.6667, 0.3333, 0.1006], ["Ga", 0.8333, 0.6667, 0.1006], ["Ga", 0.8333, 0.1667, 0.1006], ["N", 0.1667, 0.6667, 0.113], ["N", 0.3333, 1.0, 0.113], ["N", 0.1667, 0.1667, 0.113], ["N", 0.3333, 0.5, 0.113], ["N", 0.5, 0.8333, 0.113], ["N", 0.5, 0.3333, 0.113], ["N", 0.6667, 0.6667, 0.113], ["N", 0.8333, 1.0, 0.113], ["N", 0.6667, 0.1667, 0.113], ["N", 0.8333, 0.5, 0.113], ["N", 0.0, 0.8333, 0.113], ["N", 1.0, 0.3333, 0.113], ["Ga", 0.1667, 0.6667, 0.1509], ["Ga", 0.3333, 1.0, 0.1509], ["Ga", 0.1667, 0.1667, 0.1509], ["Ga", 0.3333, 0.5, 0.1509], ["Ga", 0.5, 0.8333, 0.1509], ["Ga", 0.5, 0.3333, 0.1509], ["Ga", 0.6667, 0.6667, 0.1509], ["Ga", 0.8333, 1.0, 0.1509], ["Ga", 0.6667, 0.1667, 0.1509], ["Ga", 0.8333, 0.5, 0.1509], ["Ga", 0.0, 0.8333, 0.1509], ["Ga", 1.0, 0.3333, 0.1509], ["N", 0.0, 0.5, 0.1633], ["N", 0.1667, 0.8333, 0.1633], ["N", 0.0, 0.0, 0.1633], ["N", 0.1667, 0.3333, 0.1633], ["N", 0.3333, 0.6667, 0.1633], ["N", 0.3333, 0.1667, 0.1633], ["N", 0.5, 0.5, 0.1633], ["N", 0.6667, 0.8333, 0.1633], ["N", 0.5, 0.0, 0.1633], ["N", 0.6667, 0.3333, 0.1633], ["N", 0.8333, 0.6667, 0.1633], ["N", 0.8333, 0.1667, 0.1633], ["Ga", 0.0, 0.5, 0.2012], ["Ga", 0.1667, 0.8333, 0.2012], ["Ga", 0.0, 0.0, 0.2012], ["Ga", 0.1667, 0.3333, 0.2012], ["Ga", 0.3333, 0.6667, 0.2012], ["Ga", 0.3333, 0.1667, 0.2012], ["Ga", 0.5, 0.5, 0.2012], ["Ga", 0.6667, 0.8333, 0.2012], ["Ga", 0.5, 0.0, 0.2012], ["Ga", 0.6667, 0.3333, 0.2012], ["Ga", 0.8333, 0.6667, 0.2012], ["Ga", 0.8333, 0.1667, 0.2012], ["N", 0.1667, 0.6667, 0.2136], ["N", 0.3333, 1.0, 0.2136], ["N", 0.1667, 0.1667, 0.2136], ["N", 0.3333, 0.5, 0.2136], ["N", 0.5, 0.8333, 0.2136], ["N", 0.5, 0.3333, 0.2136], ["N", 0.6667, 0.6667, 0.2136], ["N", 0.8333, 1.0, 0.2136], ["N", 0.6667, 0.1667, 0.2136], ["N", 0.8333, 0.5, 0.2136], ["N", 0.0, 0.8333, 0.2136], ["N", 1.0, 0.3333, 0.2136], ["H", 0.3333, 1.0, 0.2333], ["H", 0.1667, 0.1667, 0.2333], ["H", 0.3333, 0.5, 0.2333], ["H", 0.5, 0.8333, 0.2333], ["H", 0.6667, 0.6667, 0.2333], ["H", 0.6667, 0.1667, 0.2333], ["H", 0.8333, 0.5, 0.2333], ["H", 0.0, 0.8333, 0.2333], ["H", 1.0, 0.3333, 0.2333], ["O", 0.2507, 0.01, 0.8648], ["N", 0.5306, 0.6585, 0.9247], ["O", 0.5539, 0.3429, 0.7878], ["N", 0.3323, 0.4064, 0.9096], ["N", 0.6417, 0.973, 0.616], ["O", 0.2241, 0.6947, 0.6124], ["O", 0.4663, 0.9573, 0.784], ["P", 0.8229, 0.812, 0.589], ["P", 0.3562, 0.9983, 0.8809], ["N", 0.8753, 0.3022, 0.6856], ["P", 0.4902, 0.6782, 0.9557], ["O", 0.9979, 0.1441, 0.9253], ["Dy", 0.5177, 0.2212, 0.9369], ["O", 0.4986, 0.0538, 0.8654], ["O", 0.3425, 0.5449, 0.5859], ["N", 0.1366, 0.4273, 0.6182], ["Dy", 0.2768, 0.2298, 0.8629], ["O", 0.0575, 0.7851, 0.6464], ["O", 0.0842, 0.1255, 0.8825], ["P", 0.0496, 0.395, 0.7917], ["P", 0.1331, 0.637, 0.823], ["Dy", 0.6573, 0.1879, 0.7864], ["P", 0.0822, 0.5325, 0.6126], ["P", 0.4867, 0.5408, 0.6635], ["O", 0.6943, 0.8162, 0.575], ["O", 0.1265, 0.475, 0.7642], ["O", 0.0659, 0.61, 0.8847], ["O", 0.7031, 0.4017, 0.5751], ["O", 0.7189, 0.2099, 0.9272], ["O", 0.1927, 0.1508, 0.6467], ["O", 0.231, 0.7173, 0.6681], ["O", 0.154, 0.8187, 0.5774], ["N", 0.695, 0.1603, 0.6507], ["O", 0.1594, 0.2975, 0.5778], ["P", 0.0832, 0.4673, 0.7354], ["P", 0.9476, 0.0868, 0.8951], ["Dy", 0.759, 0.8083, 0.9317], ["P", 0.7842, 0.9466, 0.7682], ["P", 0.6289, 0.0057, 0.6456], ["O", 0.1145, 0.2758, 0.9655], ["O", 0.3686, 0.4056, 0.8089], ["O", 0.9751, 0.009, 0.9645], ["O", 0.4492, 0.6788, 0.736], ["N", 0.1251, 0.4942, 0.8141], ["N", 0.6812, 0.7907, 0.7621], ["P", 0.5887, 0.2153, 0.854], ["P", 0.0822, 0.6752, 0.6598], ["N", 0.6427, 0.7856, 0.9672], ["P", 0.7184, 0.2623, 0.6758], ["N", 0.4465, 0.5052, 0.9612], ["N", 0.8462, 0.1535, 0.9636], ["O", 0.553, 0.8787, 0.6619], ["O", 0.7041, 0.3823, 0.9657], ["P", 0.7053, 0.0904, 0.9446], ["P", 0.6899, 0.5179, 0.5884], ["Dy", 0.5255, 0.7251, 0.6056], ["O", 0.3835, 0.1623, 0.5787], ["O", 0.6372, 0.6007, 0.6709], ["N", 0.3654, 0.7033, 0.9628], ["O", 0.8616, 0.9296, 0.8974], ["O", 0.3899, 0.0738, 0.9064], ["N", 0.4985, 0.5254, 0.7663], ["O", 0.1009, 0.2813, 0.7917], ["O", 0.4277, 0.2065, 0.6263], ["P", 0.4565, 0.3959, 0.7829], ["O", 0.2409, 0.6865, 0.8479], ["P", 0.8932, 0.2833, 0.7143], ["O", 0.097, 0.405, 0.9068], ["O", 0.3602, 0.7822, 0.5741], ["O", 0.3023, 0.6208, 0.8904], ["P", 0.2352, 0.4081, 0.5991], ["O", 0.5837, 0.9897, 0.5709], ["P", 0.5227, 0.6749, 0.7598], ["O", 0.3998, 0.5572, 0.6841], ["P", 0.3794, 0.8097, 0.791], ["P", 0.3256, 0.2622, 0.6376], ["P", 0.4285, 0.116, 0.6029], ["O", 0.8353, 0.6462, 0.9631], ["O", 0.2281, 0.4015, 0.8661], ["O", 0.5578, 0.4271, 0.9238], ["O", 0.9698, 0.5144, 0.9661], ["O", 0.5775, 0.1552, 0.7467], ["O", 0.5553, 0.5163, 0.5783], ["P", 0.8404, 0.5121, 0.9542], ["P", 0.6009, 0.1003, 0.7216], ["O", 0.5764, 0.0585, 0.9624], ["O", 0.5234, 0.9433, 0.7189], ["O", 0.8766, 0.1643, 0.8859], ["O", 0.49, 0.2732, 0.8539], ["O", 0.8136, 0.181, 0.5826], ["O", 0.3669, 0.168, 0.9646], ["P", 0.9866, 0.1486, 0.9547], ["O", 0.9218, 0.4192, 0.7329], ["N", 0.3597, 0.9571, 0.6087], ["O", 0.6305, 0.1926, 0.8274], ["O", 0.1846, 0.1612, 0.8216], ["O", 0.8443, 0.5035, 0.9253], ["O", 0.004, 0.6378, 0.8282], ["O", 0.1828, 0.5932, 0.7213], ["O", 0.6942, 0.973, 0.9287], ["O", 0.7794, 0.1482, 0.7275], ["P", 0.2714, 0.8175, 0.593], ["O", 0.9751, 0.6153, 0.6817], ["O", 0.3003, 0.2556, 0.7751], ["O", 0.8966, 0.3229, 0.7867], ["N", 0.6016, 0.1813, 0.697], ["O", 0.308, 0.8393, 0.8869], ["O", 0.6855, 0.5045, 0.617], ["O", 0.3234, 0.3487, 0.6134], ["Dy", 0.3842, 0.7358, 0.6978], ["O", 0.4706, 0.5989, 0.6378], ["P", 0.216, 0.6824, 0.878], ["P", 0.6668, 0.0839, 0.5931], ["Dy", 0.8153, 0.6004, 0.6522], ["O", 0.7114, 0.2981, 0.8717], ["O", 0.5948, 0.1738, 0.6006], ["P", 0.4638, 0.4891, 0.9287], ["O", 0.0501, 0.3193, 0.7225], ["O", 0.777, 0.7935, 0.6168], ["O", 0.9305, 0.009, 0.7605], ["O", 0.4315, 0.7079, 0.7845], ["O", 0.024, 0.5181, 0.5842], ["O", 0.7113, 0.3839, 0.6648], ["N", 0.8225, 0.671, 0.5782], ["O", 0.4237, 0.374, 0.6579], ["Dy", 0.89, 0.3707, 0.8976], ["P", 0.2275, 0.2658, 0.8008], ["N", 0.0015, 0.5484, 0.6363], ["P", 0.2356, 0.4493, 0.894], ["O", 0.7325, 0.0287, 0.7828], ["N", 0.237, 0.7618, 0.8028], ["O", 0.9544, 0.942, 0.5792]]}, "structure_after_r2scan": {"lattice_angstrom": [[9.567, 5.524, 0.0], [-9.567, 5.524, 0.0], [0.0, 0.0, 51.644]], "sites_fractional": [["Ga", 0.0023, 0.505, 0.5467], ["Ga", 0.1649, 0.8337, 0.5422], ["Ga", 0.9948, 0.9966, 0.5443], ["Ga", 0.1677, 0.3342, 0.5415], ["Ga", 0.3323, 0.6673, 0.5461], ["Ga", 0.3393, 0.1684, 0.5427], ["Ga", 0.5035, 0.5039, 0.5414], ["Ga", 0.6683, 0.8333, 0.5422], ["Ga", 0.4995, 0.9931, 0.5426], ["Ga", 0.6704, 0.3437, 0.5413], ["Ga", 0.8364, 0.6703, 0.5421], ["Ga", 0.8307, 0.1742, 0.5443], ["N", 0.1668, 0.6655, 0.5318], ["N", 0.3355, 0.0002, 0.531], ["N", 0.1663, 0.1625, 0.5324], ["N", 0.3347, 0.5024, 0.5307], ["N", 0.5004, 0.8278, 0.5307], ["N", 0.4995, 0.3347, 0.5296], ["N", 0.6697, 0.6701, 0.529], ["N", 0.8331, 0.0074, 0.5318], ["N", 0.6646, 0.1715, 0.5309], ["N", 0.8431, 0.507, 0.5302], ["N", 0.0013, 0.837, 0.5302], ["N", 0.9991, 0.3373, 0.5321], ["Ga", 0.1664, 0.6653, 0.4938], ["Ga", 0.3339, 0.0001, 0.493], ["Ga", 0.1663, 0.1653, 0.4935], ["Ga", 0.3341, 0.5014, 0.4931], ["Ga", 0.4995, 0.8314, 0.4931], ["Ga", 0.5, 0.3335, 0.4924], ["Ga", 0.6672, 0.6672, 0.4922], ["Ga", 0.8333, 0.0014, 0.4934], ["Ga", 0.6666, 0.1674, 0.4931], ["Ga", 0.8361, 0.5017, 0.4929], ["Ga", 0.9999, 0.8337, 0.4928], ["Ga", 0.9989, 0.3346, 0.4937], ["N", 0.0, 0.5, 0.4806], ["N", 0.1667, 0.8333, 0.4806], ["N", 0.0, 0.0, 0.4806], ["N", 0.1667, 0.3333, 0.4806], ["N", 0.3333, 0.6667, 0.4806], ["N", 0.3333, 0.1667, 0.4806], ["N", 0.5, 0.5, 0.4806], ["N", 0.6667, 0.8333, 0.4806], ["N", 0.5, 0.0, 0.4806], ["N", 0.6667, 0.3333, 0.4806], ["N", 0.8333, 0.6667, 0.4806], ["N", 0.8333, 0.1667, 0.4806], ["Ga", 0.0, 0.5, 0.4427], ["Ga", 0.1667, 0.8333, 0.4427], ["Ga", 0.0, 0.0, 0.4427], ["Ga", 0.1667, 0.3333, 0.4427], ["Ga", 0.3333, 0.6667, 0.4427], ["Ga", 0.3333, 0.1667, 0.4427], ["Ga", 0.5, 0.5, 0.4427], ["Ga", 0.6667, 0.8333, 0.4427], ["Ga", 0.5, 0.0, 0.4427], ["Ga", 0.6667, 0.3333, 0.4427], ["Ga", 0.8333, 0.6667, 0.4427], ["Ga", 0.8333, 0.1667, 0.4427], ["N", 0.1667, 0.6667, 0.4303], ["N", 0.3333, 1.0, 0.4303], ["N", 0.1667, 0.1667, 0.4303], ["N", 0.3333, 0.5, 0.4303], ["N", 0.5, 0.8333, 0.4303], ["N", 0.5, 0.3333, 0.4303], ["N", 0.6667, 0.6667, 0.4303], ["N", 0.8333, 1.0, 0.4303], ["N", 0.6667, 0.1667, 0.4303], ["N", 0.8333, 0.5, 0.4303], ["N", 0.0, 0.8333, 0.4303], ["N", 1.0, 0.3333, 0.4303], ["Ga", 0.1667, 0.6667, 0.3924], ["Ga", 0.3333, 1.0, 0.3924], ["Ga", 0.1667, 0.1667, 0.3924], ["Ga", 0.3333, 0.5, 0.3924], ["Ga", 0.5, 0.8333, 0.3924], ["Ga", 0.5, 0.3333, 0.3924], ["Ga", 0.6667, 0.6667, 0.3924], ["Ga", 0.8333, 1.0, 0.3924], ["Ga", 0.6667, 0.1667, 0.3924], ["Ga", 0.8333, 0.5, 0.3924], ["Ga", 0.0, 0.8333, 0.3924], ["Ga", 1.0, 0.3333, 0.3924], ["N", 0.0, 0.5, 0.38], ["N", 0.1667, 0.8333, 0.38], ["N", 0.0, 0.0, 0.38], ["N", 0.1667, 0.3333, 0.38], ["N", 0.3333, 0.6667, 0.38], ["N", 0.3333, 0.1667, 0.38], ["N", 0.5, 0.5, 0.38], ["N", 0.6667, 0.8333, 0.38], ["N", 0.5, 0.0, 0.38], ["N", 0.6667, 0.3333, 0.38], ["N", 0.8333, 0.6667, 0.38], ["N", 0.8333, 0.1667, 0.38], ["Ga", 0.0, 0.5, 0.3421], ["Ga", 0.1667, 0.8333, 0.3421], ["Ga", 0.0, 0.0, 0.3421], ["Ga", 0.1667, 0.3333, 0.3421], ["Ga", 0.3333, 0.6667, 0.3421], ["Ga", 0.3333, 0.1667, 0.3421], ["Ga", 0.5, 0.5, 0.3421], ["Ga", 0.6667, 0.8333, 0.3421], ["Ga", 0.5, 0.0, 0.3421], ["Ga", 0.6667, 0.3333, 0.3421], ["Ga", 0.8333, 0.6667, 0.3421], ["Ga", 0.8333, 0.1667, 0.3421], ["N", 0.1667, 0.6667, 0.3297], ["N", 0.3333, 1.0, 0.3297], ["N", 0.1667, 0.1667, 0.3297], ["N", 0.3333, 0.5, 0.3297], ["N", 0.5, 0.8333, 0.3297], ["N", 0.5, 0.3333, 0.3297], ["N", 0.6667, 0.6667, 0.3297], ["N", 0.8333, 1.0, 0.3297], ["N", 0.6667, 0.1667, 0.3297], ["N", 0.8333, 0.5, 0.3297], ["N", 0.0, 0.8333, 0.3297], ["N", 1.0, 0.3333, 0.3297], ["H", 0.3333, 1.0, 0.31], ["H", 0.1667, 0.1667, 0.31], ["H", 0.3333, 0.5, 0.31], ["H", 0.5, 0.8333, 0.31], ["H", 0.6667, 0.6667, 0.31], ["H", 0.6667, 0.1667, 0.31], ["H", 0.8333, 0.5, 0.31], ["H", 0.0, 0.8333, 0.31], ["H", 1.0, 0.3333, 0.31], ["Ga", 0.9957, 0.4984, 0.0007], ["Ga", 0.1684, 0.833, 0.005], ["Ga", 0.9972, 0.001, 0.0001], ["Ga", 0.1658, 0.3313, 0.9997], ["Ga", 0.3349, 0.6696, 0.998], ["Ga", 0.3355, 0.1658, 0.9982], ["Ga", 0.4915, 0.4945, 0.9978], ["Ga", 0.6632, 0.8292, 0.0013], ["Ga", 0.5073, 0.999, 0.9978], ["Ga", 0.6663, 0.3365, 0.0015], ["Ga", 0.8258, 0.6618, 0.9998], ["Ga", 0.8324, 0.166, 0.0001], ["N", 0.1644, 0.6643, 0.012], ["N", 0.338, 0.998, 0.0115], ["N", 0.1676, 0.1636, 0.0119], ["N", 0.3276, 0.498, 0.0125], ["N", 0.5004, 0.8371, 0.0135], ["N", 0.4984, 0.3334, 0.0122], ["N", 0.6624, 0.6581, 0.0131], ["N", 0.8324, 0.9992, 0.0131], ["N", 0.6675, 0.169, 0.0121], ["N", 0.833, 0.5019, 0.0137], ["N", 0.9978, 0.8322, 0.0107], ["N", 0.999, 0.3335, 0.0122], ["Ga", 0.1674, 0.6649, 0.0504], ["Ga", 0.3366, 0.0018, 0.0501], ["Ga", 0.1675, 0.1669, 0.0497], ["Ga", 0.333, 0.4999, 0.0497], ["Ga", 0.5, 0.8343, 0.0502], ["Ga", 0.4997, 0.3347, 0.0498], ["Ga", 0.6652, 0.6645, 0.0502], ["Ga", 0.8325, 0.9996, 0.0504], ["Ga", 0.6667, 0.1665, 0.05], ["Ga", 0.833, 0.5004, 0.0508], ["Ga", 0.9979, 0.8331, 0.0504], ["Ga", 0.0002, 0.3331, 0.05], ["N", 0.0, 0.5, 0.0627], ["N", 0.1667, 0.8333, 0.0627], ["N", 0.0, 0.0, 0.0627], ["N", 0.1667, 0.3333, 0.0627], ["N", 0.3333, 0.6667, 0.0627], ["N", 0.3333, 0.1667, 0.0627], ["N", 0.5, 0.5, 0.0627], ["N", 0.6667, 0.8333, 0.0627], ["N", 0.5, 0.0, 0.0627], ["N", 0.6667, 0.3333, 0.0627], ["N", 0.8333, 0.6667, 0.0627], ["N", 0.8333, 0.1667, 0.0627], ["Ga", 0.0, 0.5, 0.1006], ["Ga", 0.1667, 0.8333, 0.1006], ["Ga", 0.0, 0.0, 0.1006], ["Ga", 0.1667, 0.3333, 0.1006], ["Ga", 0.3333, 0.6667, 0.1006], ["Ga", 0.3333, 0.1667, 0.1006], ["Ga", 0.5, 0.5, 0.1006], ["Ga", 0.6667, 0.8333, 0.1006], ["Ga", 0.5, 0.0, 0.1006], ["Ga", 0.6667, 0.3333, 0.1006], ["Ga", 0.8333, 0.6667, 0.1006], ["Ga", 0.8333, 0.1667, 0.1006], ["N", 0.1667, 0.6667, 0.113], ["N", 0.3333, 1.0, 0.113], ["N", 0.1667, 0.1667, 0.113], ["N", 0.3333, 0.5, 0.113], ["N", 0.5, 0.8333, 0.113], ["N", 0.5, 0.3333, 0.113], ["N", 0.6667, 0.6667, 0.113], ["N", 0.8333, 1.0, 0.113], ["N", 0.6667, 0.1667, 0.113], ["N", 0.8333, 0.5, 0.113], ["N", 0.0, 0.8333, 0.113], ["N", 1.0, 0.3333, 0.113], ["Ga", 0.1667, 0.6667, 0.1509], ["Ga", 0.3333, 1.0, 0.1509], ["Ga", 0.1667, 0.1667, 0.1509], ["Ga", 0.3333, 0.5, 0.1509], ["Ga", 0.5, 0.8333, 0.1509], ["Ga", 0.5, 0.3333, 0.1509], ["Ga", 0.6667, 0.6667, 0.1509], ["Ga", 0.8333, 1.0, 0.1509], ["Ga", 0.6667, 0.1667, 0.1509], ["Ga", 0.8333, 0.5, 0.1509], ["Ga", 0.0, 0.8333, 0.1509], ["Ga", 1.0, 0.3333, 0.1509], ["N", 0.0, 0.5, 0.1633], ["N", 0.1667, 0.8333, 0.1633], ["N", 0.0, 0.0, 0.1633], ["N", 0.1667, 0.3333, 0.1633], ["N", 0.3333, 0.6667, 0.1633], ["N", 0.3333, 0.1667, 0.1633], ["N", 0.5, 0.5, 0.1633], ["N", 0.6667, 0.8333, 0.1633], ["N", 0.5, 0.0, 0.1633], ["N", 0.6667, 0.3333, 0.1633], ["N", 0.8333, 0.6667, 0.1633], ["N", 0.8333, 0.1667, 0.1633], ["Ga", 0.0, 0.5, 0.2012], ["Ga", 0.1667, 0.8333, 0.2012], ["Ga", 0.0, 0.0, 0.2012], ["Ga", 0.1667, 0.3333, 0.2012], ["Ga", 0.3333, 0.6667, 0.2012], ["Ga", 0.3333, 0.1667, 0.2012], ["Ga", 0.5, 0.5, 0.2012], ["Ga", 0.6667, 0.8333, 0.2012], ["Ga", 0.5, 0.0, 0.2012], ["Ga", 0.6667, 0.3333, 0.2012], ["Ga", 0.8333, 0.6667, 0.2012], ["Ga", 0.8333, 0.1667, 0.2012], ["N", 0.1667, 0.6667, 0.2136], ["N", 0.3333, 1.0, 0.2136], ["N", 0.1667, 0.1667, 0.2136], ["N", 0.3333, 0.5, 0.2136], ["N", 0.5, 0.8333, 0.2136], ["N", 0.5, 0.3333, 0.2136], ["N", 0.6667, 0.6667, 0.2136], ["N", 0.8333, 1.0, 0.2136], ["N", 0.6667, 0.1667, 0.2136], ["N", 0.8333, 0.5, 0.2136], ["N", 0.0, 0.8333, 0.2136], ["N", 1.0, 0.3333, 0.2136], ["H", 0.3333, 1.0, 0.2333], ["H", 0.1667, 0.1667, 0.2333], ["H", 0.3333, 0.5, 0.2333], ["H", 0.5, 0.8333, 0.2333], ["H", 0.6667, 0.6667, 0.2333], ["H", 0.6667, 0.1667, 0.2333], ["H", 0.8333, 0.5, 0.2333], ["H", 0.0, 0.8333, 0.2333], ["H", 1.0, 0.3333, 0.2333], ["O", 0.2343, 0.0025, 0.8654], ["N", 0.5253, 0.6516, 0.9257], ["O", 0.5374, 0.3594, 0.7834], ["N", 0.2955, 0.4069, 0.9181], ["N", 0.6765, 0.0311, 0.6192], ["O", 0.2303, 0.7226, 0.6112], ["O", 0.465, 0.9575, 0.7852], ["P", 0.8123, 0.8166, 0.5907], ["P", 0.3455, 0.9912, 0.8798], ["N", 0.8268, 0.3176, 0.6866], ["P", 0.4886, 0.6772, 0.9563], ["O", 0.995, 0.1481, 0.9241], ["Dy", 0.5101, 0.2142, 0.9356], ["O", 0.4819, 0.0464, 0.8623], ["O", 0.3462, 0.5854, 0.5822], ["N", 0.1506, 0.4628, 0.6171], ["Dy", 0.2454, 0.2054, 0.8537], ["O", 0.0469, 0.8087, 0.645], ["O", 0.069, 0.1321, 0.8787], ["P", 0.0292, 0.4123, 0.788], ["P", 0.1205, 0.6346, 0.8241], ["Dy", 0.6381, 0.1934, 0.7829], ["P", 0.081, 0.556, 0.6117], ["P", 0.48, 0.5754, 0.6601], ["O", 0.6753, 0.8166, 0.579], ["O", 0.0996, 0.5164, 0.7627], ["O", 0.0568, 0.6095, 0.8874], ["O", 0.7055, 0.4126, 0.5747], ["O", 0.711, 0.2016, 0.9264], ["O", 0.185, 0.1884, 0.6417], ["O", 0.2145, 0.7365, 0.6667], ["O", 0.1475, 0.8504, 0.5783], ["N", 0.6166, 0.1578, 0.6579], ["O", 0.1619, 0.3295, 0.5766], ["P", 0.0582, 0.5061, 0.7337], ["P", 0.937, 0.0828, 0.8939], ["Dy", 0.7528, 0.7996, 0.9308], ["P", 0.7773, 0.9563, 0.77], ["P", 0.61, 0.0318, 0.6466], ["O", 0.1092, 0.2716, 0.9654], ["O", 0.3465, 0.4161, 0.8025], ["O", 0.9722, 0.0065, 0.9633], ["O", 0.4562, 0.7223, 0.7328], ["N", 0.1038, 0.4914, 0.8127], ["N", 0.6633, 0.8036, 0.7647], ["P", 0.5695, 0.2084, 0.8513], ["P", 0.0667, 0.6951, 0.6578], ["N", 0.6437, 0.7844, 0.9672], ["P", 0.6739, 0.2932, 0.6777], ["N", 0.445, 0.5033, 0.9631], ["N", 0.8425, 0.1504, 0.9629], ["O", 0.521, 0.8809, 0.6543], ["O", 0.6955, 0.3746, 0.9655], ["P", 0.7004, 0.0841, 0.9441], ["P", 0.6775, 0.5213, 0.5877], ["Dy", 0.5004, 0.7875, 0.6085], ["O", 0.3849, 0.1771, 0.5783], ["O", 0.628, 0.6359, 0.6689], ["N", 0.3638, 0.7022, 0.9633], ["O", 0.8663, 0.9266, 0.8979], ["O", 0.3865, 0.0632, 0.9055], ["N", 0.479, 0.5381, 0.7599], ["O", 0.0886, 0.3073, 0.782], ["O", 0.4237, 0.2348, 0.6254], ["P", 0.4398, 0.41, 0.7771], ["O", 0.2205, 0.6584, 0.8491], ["P", 0.853, 0.3227, 0.7157], ["O", 0.0799, 0.3825, 0.8951], ["O", 0.3524, 0.8213, 0.572], ["O", 0.2921, 0.6124, 0.8912], ["P", 0.2434, 0.4444, 0.5967], ["O", 0.5871, 0.0064, 0.5749], ["P", 0.509, 0.6929, 0.7572], ["O", 0.3873, 0.5928, 0.6792], ["P", 0.3664, 0.8111, 0.7914], ["P", 0.3234, 0.2974, 0.6346], ["P", 0.4311, 0.1421, 0.6035], ["O", 0.8306, 0.6382, 0.9626], ["O", 0.2823, 0.4066, 0.868], ["O", 0.5291, 0.4102, 0.9234], ["O", 0.9613, 0.5037, 0.9655], ["O", 0.5017, 0.1391, 0.7478], ["O", 0.5411, 0.5059, 0.5761], ["P", 0.8323, 0.5021, 0.9536], ["P", 0.5542, 0.1336, 0.7214], ["O", 0.573, 0.0523, 0.9622], ["O", 0.5057, 0.9885, 0.7109], ["O", 0.848, 0.1436, 0.8862], ["O", 0.4662, 0.2608, 0.8515], ["O", 0.8168, 0.2137, 0.581], ["O", 0.3651, 0.1584, 0.9648], ["P", 0.9833, 0.1463, 0.9535], ["O", 0.9017, 0.474, 0.7308], ["N", 0.3638, 0.9822, 0.61], ["O", 0.6129, 0.1927, 0.8242], ["O", 0.1526, 0.1733, 0.8133], ["O", 0.8311, 0.4898, 0.9248], ["O", 0.9952, 0.6414, 0.8302], ["O", 0.1693, 0.6246, 0.7196], ["O", 0.6913, 0.9656, 0.9288], ["O", 0.7394, 0.2039, 0.7325], ["P", 0.266, 0.8486, 0.5931], ["O", 0.9559, 0.6303, 0.6789], ["O", 0.2848, 0.2691, 0.7683], ["O", 0.8759, 0.3396, 0.7836], ["N", 0.5708, 0.2502, 0.7021], ["O", 0.3003, 0.8323, 0.885], ["O", 0.6692, 0.5091, 0.6162], ["O", 0.3358, 0.3882, 0.6099], ["Dy", 0.3685, 0.7633, 0.696], ["O", 0.4718, 0.6292, 0.6332], ["P", 0.2037, 0.6715, 0.8789], ["P", 0.6783, 0.1197, 0.5944], ["Dy", 0.8049, 0.6342, 0.6494], ["O", 0.6918, 0.2893, 0.8694], ["O", 0.5972, 0.2006, 0.602], ["P", 0.4454, 0.4808, 0.9308], ["O", 0.0093, 0.3507, 0.7229], ["O", 0.7943, 0.8073, 0.6192], ["O", 0.9244, 0.0023, 0.7653], ["O", 0.4012, 0.7015, 0.7808], ["O", 0.0272, 0.5391, 0.583], ["O", 0.6828, 0.4122, 0.6628], ["N", 0.8092, 0.6768, 0.5784], ["O", 0.4144, 0.4069, 0.6556], ["Dy", 0.8725, 0.3573, 0.895], ["P", 0.2059, 0.2813, 0.7928], ["N", 0.9955, 0.5682, 0.6341], ["P", 0.236, 0.4411, 0.8934], ["O", 0.7353, 0.0548, 0.781], ["N", 0.2347, 0.7681, 0.8066], ["O", 0.9383, 0.9466, 0.5789]]}, "definitions": "The barrier for holes is the channel's valence edge less the insulator's, and that for electrons is the insulator's conduction edge less the channel's. By our own rule, the glass's valence edge passes over one filled level for every 20 anions, which in oxides usually puts it 0.2 to 0.7 eV under the highest, and with nitrogen can put it further. Its conduction edge passes over up to as many empty levels that are spread over fewer than ten atoms.", "run_times": ["r²SCAN and HSE06 on the channel's crystal in our DFT code (4 atoms): 11 s on 16 vCPUs (Intel Xeon).", "melt, quench and vibrations of the glass with PET-MAD, 6 runs (108 atoms): 1,789 to 2,422 s each on 4 vCPUs (AMD EPYC).", "r²SCAN relaxation of the glass in our DFT code, 5 runs (108 atoms): 237 to 2,821 s each on 16 vCPUs (AMD EPYC, Intel Xeon).", "levels of the glass in our DFT code, once with HSE06 and twice with dielectric-dependent PBE0, 5 runs (108 atoms): 216 to 279 s each on 16 vCPUs (AMD EPYC).", "r²SCAN relaxation of the glass in our DFT code, with no result: 539 s on 16 vCPUs (AMD EPYC).", "melt and quench of the insulator on the channel with PET-MAD, 10 runs (300 atoms): 807 to 5,906 s each on 16 vCPUs (AMD EPYC, Intel Xeon).", "r²SCAN relaxation of the stack in our DFT code, 10 runs (390 atoms): 455 to 2,543 s each on 16 vCPUs (AMD EPYC, Intel Xeon)."]}